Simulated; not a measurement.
{"formula": "AgCrTaS4", "space_group": "Imma", "property": "electric field gradients and quadrupole couplings", "method": {"name": "r²SCAN", "program": "dft", "known_error": "In our tests on 74 crystals, none a known magnet or with a U, 83 quadrupole couplings lay typically 10% from the measured ones, but small ones can be far off, and in four salts with nearly degenerate d orbitals Fe's Mössbauer splittings were mostly 1.6 to 3 times too large."}, "notes": ["The gradients are for atoms at rest. Vzz is the tensor's principal value of largest size. A coupling is the size of eQVzz/h, for the isotope's tabulated quadrupole moment Q (Stone, IAEA, INDC(NDS)-0833, 2021). A site's number counts its element's sites in the structure's order.", "Spin–orbit coupling is left out, which can move the gradients at and beside Ta. In our tests it moved some heavy elements' by next to nothing, and Bi's in Bi₂Se₃ by over half.", "The gradients are those of the magnetic state, whose order, uneven filling of the orbitals or slight distortion can give a site a gradient or an asymmetry that the structure's symmetry forbids. Where it makes a site's atoms differ, the largest is given. An NQR line leaves out the hyperfine field of that order, which would split it.", "The remaining notes are on the crystal's structure and ground state.", "Without a U, r²SCAN can turn an insulating sulfide or selenide with moments into a metal, as r²SCAN did GaV₄S₈ in our tests, though most such metals had no gap in HSE06 either.", "r²SCAN can give a metal moments that are too large, or that the real one lacks, and can choose the wrong order."], "caution": "Some of these results are doubtful; see the notes after them.", "structure": {"cell": {"a": 7.084, "b": 7.443, "c": 10.447}, "sites": [["Ag", "4e", 0, 0.25, 0.6274], ["Cr", "4a", 0, 0, 0], ["Ta", "4c", 0.25, 0.25, 0.25], ["S", "8h", 0, 0.0174, 0.235], ["S", "8i", 0.225, 0.25, 0.0154]], "relaxed_in": "r²SCAN", "starting_structure": "a calculated one from the Alexandria database"}, "values": {"sites": {"Ag": {"Vzz_1e21_V_per_m2": 1.86, "asymmetry": 0.42}, "Cr": {"Vzz_1e21_V_per_m2": 1.83, "asymmetry": 0.77, "isotope": "53Cr", "quadrupole_coupling_size_MHz": 6.64, "highest_NQR_line_MHz": 3.64}, "Ta": {"Vzz_1e21_V_per_m2": 10.7, "asymmetry": 0.19, "isotope": "181Ta", "quadrupole_coupling_size_MHz": 816, "highest_NQR_line_MHz": 174}, "S1": {"Vzz_1e21_V_per_m2": 1.84, "asymmetry": 0.93, "Vzz_axis": "along c (towards a neighbouring Cr)", "isotope": "33S", "quadrupole_coupling_size_MHz": 3.09, "highest_NQR_line_MHz": 1.75}, "S2": {"Vzz_1e21_V_per_m2": -2.6, "asymmetry": 0.11, "Vzz_axis": "towards a neighbouring Ta", "isotope": "33S", "quadrupole_coupling_size_MHz": 4.36, "highest_NQR_line_MHz": 2.18}}}, "ground_state": {"method": "r²SCAN", "program": "dft", "energy_above_hull_meV_per_atom": 69, "magnetic_order": "ferromagnetic"}, "notes_on_the_results": {"notes": ["By Löwdin's projections, S1's p orbital along the axis of Vzz holds 1.54 electrons, and the two across it 1.57 each on average; S2's p orbital along the axis of Vzz holds 1.60 electrons, and the two across it 1.57 each on average. These counts move charge from anions to cations, so they compare only between sites with like neighbours, and to about 0.03 electron. In our tests an imbalance of under 0.2 electron followed the gradient poorly.", "At Ag, Cr and Ta, a coarser mesh of k-points may change the gradient by up to a quarter, or by 0.04 × 10²¹ V/m² where it is small.", "Where the asymmetry is near 1, Vzz's sign and axis say little."]}, "run_times": {"this_property": ["r²SCAN single point with electric field gradients, 2 runs (14 atoms, spin-polarised): 34 s (7×7×7 k-mesh) and 54 s (9×9×9 k-mesh) on 16 vCPUs (AMD EPYC).", "r²SCAN single point (14 atoms, 384 k-points, spin-polarised): 32 s on 16 vCPUs (AMD EPYC).", "Together these used 32 vCPU-minutes."]}}